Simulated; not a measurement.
{"formula": "MgSO4·H2O", "space_group": "C2/c", "property": "point defect", "of": {"defect": "O vacancy", "site": ["O", "4e", 0, 0.8812, 0.25]}, "method": {"name": "r²SCAN supercell at one k-point, searched from several starting structures in PBEsol, corrected for its size, and set against HSE06's band edges", "program": "VASP 6.6.1, with our DFT code for the band edges and the permittivity, and pydefect 0.10.1 for the correction", "known_error": "Seven anion vacancies' levels were 0.6 eV from measured ones on average; formation energies were 0.5 eV off for Schottky and Frenkel pairs, nearly all in halides, and a like calculation of neutral oxygen vacancies was 0.8 eV off."}, "notes": ["The remaining notes are on the crystal's structure and ground state.", "The gap in r²SCAN is typically 20 to 30% too narrow, by our tests."], "caution": "Some of these results are doubtful; see the notes after them.", "structure": {"cell": {"a": 6.783, "b": 7.775, "c": 7.507, "beta": 116.09}, "sites": [["Mg", "4c", 0.25, 0.25, 0], ["H", "8f", 0.0875, 0.0439, 0.7057], ["S", "4e", 0, 0.4113, 0.25], ["O", "4e", 0, 0.8812, 0.25], ["O", "8f", 0.0259, 0.3037, 0.1013], ["O", "8f", 0.1972, 0.477, 0.8466]], "relaxed_in": "r²SCAN", "starting_structure": "a measured one from the Crystallography Open Database"}, "values": {"host_band_gap_eV": 7.67, "stable_charges": [2, 0], "further_charges_may_be_stable": true, "transition_levels": [{"charges": "+2/0", "above_valence_band_eV": 2.32, "below_conduction_band_eV": 5.35}], "formation_energy_with_fermi_level_at_valence_band_top_eV": {"+2": -2.52, "0": 2.13}, "formation_energy_with_fermi_level_in_mid_gap_eV": 2.13, "growth_for_these_energies": {"favours_the_defect": "most", "chemical_potentials_from_elements_at_0_K_eV": {"O": -2.02}, "in_equilibrium_with": ["H₂ gas at 1000 K and 1 bar", "solid MgSO₄ from the Materials Project"]}, "opposite_growth": {"chemical_potentials_from_elements_at_0_K_eV": {"O": -1.1}, "in_equilibrium_with": ["O₂ gas at 1000 K and 1 bar"], "adds_to_formation_energy_eV": 0.92}}, "ground_state": {"method": "r²SCAN", "program": "our DFT code", "energy_above_hull_meV_per_atom": 0, "magnetic_order": "none"}, "notes_on_the_results": {"notes": ["Charges from +2 to 0 were calculated, in a supercell of 90 atoms whose images lie 10.3 Å apart. There, at one mean-value k-point, away from Γ, VASP relaxed ten defect structures with PBEsol, and then, with r²SCAN, the best at each charge that the defect held. A relaxation stops, often at its first step in the second functional, once it is predicted to gain under 4 meV more in the first or 8 meV in the second, and that gain is counted. One that runs out of steps may have up to 50 meV left. The size correction (after Kumagai and Oba) uses a static permittivity of 4.5 to 7.8 by axis. Of three sites it is on the one that is lowest at a charge of +2, by 0.29 and 0.59 eV in PBEsol. Its other charges were started only there, and on another site its levels may differ.", "Aligned by the mean electrostatic potential, HSE06's valence-band top lies 0.86 eV below r²SCAN's, and its conduction-band bottom 0.39 eV above r²SCAN's, whose gap is 6.43 eV with the supercell's settings. Unless it is said below, a deep level stays put while those edges move, so its depth changes by that edge's shift.", "The level (+2/0) takes more than one electron at once (negative U), and there the charge +1 lies 2.19 eV higher.", "At a charge of +2, one H atom nearby moves 1.8 Å away from the site, and then has 1 O at 1.00 Å, while one other H atom moves 1.8 Å away from the site. At a charge of 0, its 2 nearest H (at first 0.99 Å away) move about 0.6 Å inwards.", "No run was made at a negative charge, since the search stops where PBEsol shows no level of the defect's own for more electrons, so such a state isn't ruled out.", "With the Fermi level at the valence-band top, the formation energy is 2.00 eV at a charge of +1. By these runs that charge is never stable.", "H₂ and O₂ are taken as no richer than at 1000 K and 1 bar, and all else is at 0 K. With the Fermi level less than 1.26 eV above the valence-band top its energy is below zero, so it would form until it had pushed the Fermi level back.", "Only the nearest neighbours are listed, so longer bonds may be left out. HSE06 often makes so wide a gap too narrow, by a few tenths of an eV or, in the widest, by over 2 eV, so levels may lie further from one edge or both than is given, and one just inside the true gap may be missed. The edges' error also passes into the formation energies of charged states, and of those with a shallow or localised carrier."]}, "run_times": {"this_property": ["Our DFT code, r²SCAN single point (18 atoms, 63 k-points): 14 s on 4 vCPUs (Intel Xeon).", "Our DFT code, HSE06 single point (18 atoms, 30 k-points): 28 s on 16 vCPUs (Intel Xeon).", "Our DFT code, r²SCAN single point with band energies (18 atoms, 135 k-points, bands at 4 k-points): 21 s on 4 vCPUs (Intel Xeon).", "Our DFT code, r²SCAN DFPT Γ-point phonons, permittivity and Born charges with their ground state (18 atoms, 63 k-points, further k-points of its own for the field's response): 24 s on 16 vCPUs (AMD EPYC).", "pydefect, finite-size charge corrections, 9 runs: 2 s each on 4 vCPUs, summing to 18 s.", "Its runs, timed or not, include those on the perfect crystal, and any on an element, but not those behind its hull of competing phases."]}}